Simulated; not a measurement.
{"formula": "Ba3Mg3In8", "space_group": "Immm", "property": "plasma frequency and Fermi velocity", "method": {"name": "r²SCAN", "program": "The DFT code and BoltzTraP2 26.3.1", "known_error": "In our tests on 28 metals, its plasma frequencies missed the measured ones by 13% in the median and were mostly too high, most of all in the magnets Fe and FeSn, at 1.7 and 2.6 times the measured."}, "notes": ["BoltzTraP2 interpolated the bands from 4847 irreducible k-points. The sums over the Fermi surface are at 300 K, without spin–orbit coupling. The plasma frequency is Drude's, unscreened. All electrons are taken to have one mean free path λ, which isn't calculated. Correlations that make electrons heavier are left out."], "values": {"plasma_frequency_eV": 3.06, "rms_fermi_velocity_1e5_m_per_s": 5.87, "resistivity_times_mean_free_path_1e-16_ohm_m2": 33.1, "lowest_plasma_frequency_eV": 2.46, "highest_plasma_frequency_eV": 3.56, "resistivity_times_mean_free_path_along_best_axis_1e-16_ohm_m2": 27.5, "resistivity_times_mean_free_path_along_worst_axis_1e-16_ohm_m2": 46.5}, "structure": {"cell": {"a": 5.034, "b": 10.929, "c": 14.89}, "sites": [["Ba", "2a", 0, 0, 0], ["Ba", "4i", 0, 0, 0.298], ["Mg", "2d", 0.5, 0, 0.5], ["Mg", "4h", 0, 0.1918, 0.5], ["In", "8l", 0, 0.2831, 0.1407], ["In", "8l", 0, 0.3627, 0.3403]], "relaxed_in": "r²SCAN", "starting_structure": "a calculated one from the Alexandria database"}, "ground_state": {"method": "r²SCAN", "program": "dft", "energy_above_hull_meV_per_atom": 30, "magnetic_order": "none"}, "notes_on_the_results": {"notes": ["The plasma frequency is 3.56 eV along c, 3.08 along a and 2.46 along b, with a root mean square of 3.06. On their own k-mesh, these sums have 0.31 states per eV and atom at the Fermi level.", "The resistivity times λ is 27.5 × 10⁻¹⁶ Ω m² along c, 30.5 along a and 46.5 along b, with a harmonic mean of 33.1."]}, "run_times": {"this_property": ["r²SCAN single point with band energies, 13 runs (14 atoms, 135 k-points): from 17 s (bands at 114 k-points) to 99 s (bands at 1,616 k-points) on 16 vCPUs (AMD EPYC), summing to 11 min.", "BoltzTraP2, band interpolation and Boltzmann transport, 5 runs (14 atoms, 6 bands): from 3 s (54 irreducible k-points) to 14 s (1,642 irreducible k-points) on 4 vCPUs (AMD EPYC), summing to 28 s.", "BoltzTraP2, band interpolation and Boltzmann transport (14 atoms, 6 bands, 4,847 irreducible k-points): 3.3 min on 32 vCPUs (AMD EPYC).", "Together these used 4.8 vCPU-hours."]}}